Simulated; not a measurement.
{"series": "interstitial H in a stack of GeO₂ on Ge(111), by its depth at interface 1, Ge(111) under GeO₂", "what_changes": "its depth, and with it the local bonds and strain, and the potential of any built-in field, which in a glass is an accident of this small cell", "about": "These values are gathered from the members' own records, and the series may have further members that aren't given here. A pair of members is compared in the methods that have both. The methods disagree on it if two put it in opposite orders, each by more than any stated margin, and it's otherwise too close to tell if one is within that margin. Signs are counted likewise. A percentage is null where the mean size is within the margin. Agreement between methods doesn't show that they're right.", "quantities": [{"quantity": "the formation energy of charge +1, in eV, with atoms exchanged with their elements and the Fermi level at the valence edge of Ge", "methods_and_checks": ["Plane-wave PAW DFT, with waves that fade out about a cutoff of 510 eV and end at 561, the one k-point (¼, ¼, ¼) and 0.01 eV of Gaussian smearing. The meta-GGA r²SCAN and the screened hybrid HSE06 each relaxed all the atoms, at a fixed lattice. Each cell is a periodic stack of 200 to 350 atoms or so, and a charge's images are corrected for in a model of layered dielectrics. Each charge has the lowest form that a search found near that site with the charge kept at the defect. Where a level lies outside the stack's gap, one of its charges is only metastable, and may lie several eV over a form that gives its carrier to the bands. A layer's band edges are calculated apart, in the same functional on a k-mesh, and lined up by the potential at its inner atoms. They are the bulk material's, and lack a thin layer's confinement, though a monolayer's are those of the lone sheet. A crystal's have r²SCAN's shift from spin–orbit coupling, which nothing else has, and a glass's lie in the tails of its bands. Against 10 measured levels of dangling bonds at Si and SiC under SiO₂, HSE06 was 0.58 eV off on average (28% of the gap). That failed our check, as it did no better between like cases than predicting no change. On Si its +1/0 levels were on average 0.31 eV too low (28%), and its 0/−1 levels 0.13 eV too high (12%). On SiC those of a C adatom over a second-layer C, which may not be the measured centre, were 2.01 eV too high (62%). Against 46 measured levels of main-group defects in bulk crystals, placed in the middle of such stacks' channels, HSE06 gave a value for 43, and was 0.13 eV off on average (7% of the gap). That missed our marks, but beat predicting no change between like cases. Against 24 measured levels of transition metals placed likewise, HSE06 was 0.18 eV off on average (13% of the gap). That passed our check. Against 9 measured levels in insulators, which are less surely assigned, HSE06 gave a value for 7, and was 0.54 eV off on average (8% of the insulator's calculated gap), mostly too low. That missed our marks, but beat predicting no change between like cases. Against 36 measured valence offsets at insulators, HSE06 was 0.73 eV off on average (36% of their size), mostly too low. That missed our marks, but beat predicting no change between like cases. HSE06's isotropic hyperfine couplings were a median of 22% from 9 measured ones. That missed our marks, but beat predicting no change between like cases."], "members": [{"member": "6.2 Å into the Ge from interface 1, Ge(111) under GeO₂ (started beside Ge52)", "HSE06": 1.23, "HISS": 1.11, "r²SCAN": 1.34}, {"member": "1.5 Å into the Ge from interface 1, Ge(111) under GeO₂ (started beside Ge69)", "HSE06": 0.86, "HISS": 0.81, "r²SCAN": 0.98}, {"member": "0.8 Å into the amorphous GeO₂ from interface 1, Ge(111) under GeO₂ (started beside O145)", "note": "In HSE06's charge 0 and −1 the H is no atom or hydride, but still a proton on an anion, and each electron beyond charge +1 lies on the stack's own atoms beside it.", "HSE06": -0.15, "HISS": -0.29, "r²SCAN": 0.11}, {"member": "1.3 Å into the amorphous GeO₂ from interface 1, Ge(111) under GeO₂ (started beside Ge84)", "note": "In HSE06's charge 0 and −1 the H is no atom or hydride, but still a proton on an anion, and each electron beyond charge +1 lies on the stack's own atoms beside it.", "HSE06": -0.25, "HISS": -0.38, "r²SCAN": 0.0}, {"member": "2.3 Å into the amorphous GeO₂ from interface 1, Ge(111) under GeO₂ (started beside O158)", "note": "In HSE06's charge 0 and −1 the H is no atom or hydride, but still a proton on an anion, and each electron beyond charge +1 lies on the stack's own atoms beside it.", "HSE06": -0.25, "HISS": -0.38, "r²SCAN": 0.0}, {"member": "2.4 Å into the amorphous GeO₂ from interface 1, Ge(111) under GeO₂ (started beside O130)", "note": "In HSE06 these atoms have left their sites in the clean stack, by up to 1.8 Å: in charge −1, Ge108, O165 and O177. The energies and levels of such a charge include that rearrangement. In HSE06's charge 0 and −1 the H is no atom or hydride, but still a proton on an anion, and each electron beyond charge +1 lies on the stack's own atoms beside it.", "HSE06": -0.25, "HISS": -0.38, "r²SCAN": 0.0}, {"member": "4.2 Å into the amorphous GeO₂ from interface 1, Ge(111) under GeO₂ (started beside O126)", "note": "In HSE06 these atoms have left their sites in the clean stack, by up to 1.9 Å: in charge +1, O95 and O137; in charge −1, O172. The energies and levels of such a charge include that rearrangement. In HSE06's charge 0 and −1 the H is no atom or hydride, but still a proton on an anion, and each electron beyond charge +1 lies on the stack's own atoms beside it.", "HSE06": -0.1, "HISS": -0.26, "r²SCAN": 0.13}], "agreement": {"margin": 0.05, "all methods": {"on_each_member's_sign": {"agree": 2, "disagree": 2, "too_close_to_tell": 3}, "on_each_pair's_order": {"agree": 17, "disagree": 0, "too_close_to_tell": 4}}, "HISS against HSE06": {"on_each_member's_sign": {"agree": 7, "disagree": 0}, "on_each_pair's_order": {"agree": 17, "disagree": 0, "too_close_to_tell": 4}, "mean_difference": -0.123, "mean_absolute_difference_as_percent_of_the_mean_size": 27.8, "mean_absolute_difference_in_changes_between_members_as_percent_of_their_mean_size": 5.4}, "r²SCAN against HSE06": {"on_each_member's_sign": {"agree": 2, "disagree": 2, "too_close_to_tell": 3}, "on_each_pair's_order": {"agree": 17, "disagree": 0, "too_close_to_tell": 4}, "mean_difference": 0.21, "mean_absolute_difference_as_percent_of_the_mean_size": 47.6, "mean_absolute_difference_in_changes_between_members_as_percent_of_their_mean_size": 10.7}}}, {"quantity": "the level +1/0, in eV over the valence edge of Ge", "methods_and_checks": ["Plane-wave PAW DFT, with waves that fade out about a cutoff of 510 eV and end at 561, the one k-point (¼, ¼, ¼) and 0.01 eV of Gaussian smearing. The meta-GGA r²SCAN and the screened hybrid HSE06 each relaxed all the atoms, at a fixed lattice. Each cell is a periodic stack of 200 to 350 atoms or so, and a charge's images are corrected for in a model of layered dielectrics. Each charge has the lowest form that a search found near that site with the charge kept at the defect. Where a level lies outside the stack's gap, one of its charges is only metastable, and may lie several eV over a form that gives its carrier to the bands. A layer's band edges are calculated apart, in the same functional on a k-mesh, and lined up by the potential at its inner atoms. They are the bulk material's, and lack a thin layer's confinement, though a monolayer's are those of the lone sheet. A crystal's have r²SCAN's shift from spin–orbit coupling, which nothing else has, and a glass's lie in the tails of its bands. Against 10 measured levels of dangling bonds at Si and SiC under SiO₂, HSE06 was 0.58 eV off on average (28% of the gap). That failed our check, as it did no better between like cases than predicting no change. On Si its +1/0 levels were on average 0.31 eV too low (28%), and its 0/−1 levels 0.13 eV too high (12%). On SiC those of a C adatom over a second-layer C, which may not be the measured centre, were 2.01 eV too high (62%). Against 46 measured levels of main-group defects in bulk crystals, placed in the middle of such stacks' channels, HSE06 gave a value for 43, and was 0.13 eV off on average (7% of the gap). That missed our marks, but beat predicting no change between like cases. Against 24 measured levels of transition metals placed likewise, HSE06 was 0.18 eV off on average (13% of the gap). That passed our check. Against 9 measured levels in insulators, which are less surely assigned, HSE06 gave a value for 7, and was 0.54 eV off on average (8% of the insulator's calculated gap), mostly too low. That missed our marks, but beat predicting no change between like cases. Against 36 measured valence offsets at insulators, HSE06 was 0.73 eV off on average (36% of their size), mostly too low. That missed our marks, but beat predicting no change between like cases. HSE06's isotropic hyperfine couplings were a median of 22% from 9 measured ones. That missed our marks, but beat predicting no change between like cases."], "members": [{"member": "in charge +1, 6.2 Å into the Ge from interface 1, Ge(111) under GeO₂; in charge 0, 6.2 Å into the Ge from interface 1, Ge(111) under GeO₂ (started beside Ge52)", "note": "In HSE06 these two charges are never the lowest together.", "HSE06": 0.51, "HISS": 0.7, "TASK": 0.41, "r²SCAN": 0.27}, {"member": "in charge +1, 1.5 Å into the Ge from interface 1, Ge(111) under GeO₂; in charge 0, 2.9 Å into the Ge from interface 1, Ge(111) under GeO₂ (started beside Ge69)", "HSE06": 0.33, "HISS": 0.38, "TASK": -0.17, "r²SCAN": 0.18}, {"member": "in charge +1, 0.8 Å into the amorphous GeO₂ from interface 1, Ge(111) under GeO₂; in charge 0, 1.2 Å into the amorphous GeO₂ from interface 1, Ge(111) under GeO₂ (started beside O145)", "note": "In HSE06 these two charges are never the lowest together. In HSE06's charge 0 and −1 the H is no atom or hydride, but still a proton on an anion, and each electron beyond charge +1 lies on the stack's own atoms beside it.", "HSE06": 0.67, "HISS": 0.84, "TASK": 0.3, "r²SCAN": 0.41}, {"member": "in charge +1, 1.3 Å into the amorphous GeO₂ from interface 1, Ge(111) under GeO₂; in charge 0, 1.5 Å into the amorphous GeO₂ from interface 1, Ge(111) under GeO₂ (started beside Ge84)", "note": "In HSE06's charge 0 and −1 the H is no atom or hydride, but still a proton on an anion, and each electron beyond charge +1 lies on the stack's own atoms beside it.", "HSE06": 0.54, "HISS": 0.6, "TASK": 0.22, "r²SCAN": 0.37}, {"member": "in charge +1, 2.3 Å into the amorphous GeO₂ from interface 1, Ge(111) under GeO₂; in charge 0, 2.2 Å into the amorphous GeO₂ from interface 1, Ge(111) under GeO₂ (started beside O158)", "note": "In HSE06 these two charges are never the lowest together. In HSE06's charge 0 and −1 the H is no atom or hydride, but still a proton on an anion, and each electron beyond charge +1 lies on the stack's own atoms beside it.", "HSE06": 0.78, "HISS": 1.05, "TASK": 0.68, "r²SCAN": 0.52}, {"member": "in charge +1, 2.4 Å into the amorphous GeO₂ from interface 1, Ge(111) under GeO₂; in charge 0, 2.2 Å into the amorphous GeO₂ from interface 1, Ge(111) under GeO₂ (started beside O130)", "note": "In HSE06 these two charges are never the lowest together. In HSE06 these atoms have left their sites in the clean stack, by up to 1.8 Å: in charge −1, Ge108, O165 and O177. The energies and levels of such a charge include that rearrangement. In HSE06's charge 0 and −1 the H is no atom or hydride, but still a proton on an anion, and each electron beyond charge +1 lies on the stack's own atoms beside it.", "HSE06": 0.78, "HISS": 1.05, "TASK": 0.68, "r²SCAN": 0.52}, {"member": "in charge +1, 4.2 Å into the amorphous GeO₂ from interface 1, Ge(111) under GeO₂; in charge 0, 5.8 Å into the amorphous GeO₂ from interface 1, Ge(111) under GeO₂ (started beside O126)", "note": "In HSE06 these two charges are never the lowest together. In HSE06 these atoms have left their sites in the clean stack, by up to 1.9 Å: in charge +1, O95 and O137; in charge −1, O172. The energies and levels of such a charge include that rearrangement. In HSE06's charge 0 and −1 the H is no atom or hydride, but still a proton on an anion, and each electron beyond charge +1 lies on the stack's own atoms beside it.", "HSE06": 1.24, "HISS": 1.53, "TASK": 0.6, "r²SCAN": 0.93}], "agreement": {"margin": 0.05, "HISS against HSE06": {"on_each_member's_sign": {"agree": 7, "disagree": 0}, "on_each_pair's_order": {"agree": 19, "disagree": 0, "too_close_to_tell": 2}, "mean_difference": 0.186, "mean_absolute_difference_as_percent_of_the_mean_size": 26.8, "mean_absolute_difference_in_changes_between_members_as_percent_of_their_mean_size": 35.3}, "TASK against HSE06": {"on_each_member's_sign": {"agree": 6, "disagree": 1}, "on_each_pair's_order": {"agree": 16, "disagree": 3, "too_close_to_tell": 2}, "mean_difference": -0.304, "mean_absolute_difference_as_percent_of_the_mean_size": 43.9, "mean_absolute_difference_in_changes_between_members_as_percent_of_their_mean_size": 76.6}, "r²SCAN against HSE06": {"on_each_member's_sign": {"agree": 7, "disagree": 0}, "on_each_pair's_order": {"agree": 18, "disagree": 0, "too_close_to_tell": 3}, "mean_difference": -0.236, "mean_absolute_difference_as_percent_of_the_mean_size": 34.0, "mean_absolute_difference_in_changes_between_members_as_percent_of_their_mean_size": 19.4}}}, {"quantity": "the formation energy of charge 0, in eV, with atoms exchanged with their elements", "methods_and_checks": ["Plane-wave PAW DFT, with waves that fade out about a cutoff of 510 eV and end at 561, the one k-point (¼, ¼, ¼) and 0.01 eV of Gaussian smearing. The meta-GGA r²SCAN and the screened hybrid HSE06 each relaxed all the atoms, at a fixed lattice. Each cell is a periodic stack of 200 to 350 atoms or so, and a charge's images are corrected for in a model of layered dielectrics. Each charge has the lowest form that a search found near that site with the charge kept at the defect. Where a level lies outside the stack's gap, one of its charges is only metastable, and may lie several eV over a form that gives its carrier to the bands. A layer's band edges are calculated apart, in the same functional on a k-mesh, and lined up by the potential at its inner atoms. They are the bulk material's, and lack a thin layer's confinement, though a monolayer's are those of the lone sheet. A crystal's have r²SCAN's shift from spin–orbit coupling, which nothing else has, and a glass's lie in the tails of its bands. Against 10 measured levels of dangling bonds at Si and SiC under SiO₂, HSE06 was 0.58 eV off on average (28% of the gap). That failed our check, as it did no better between like cases than predicting no change. On Si its +1/0 levels were on average 0.31 eV too low (28%), and its 0/−1 levels 0.13 eV too high (12%). On SiC those of a C adatom over a second-layer C, which may not be the measured centre, were 2.01 eV too high (62%). Against 46 measured levels of main-group defects in bulk crystals, placed in the middle of such stacks' channels, HSE06 gave a value for 43, and was 0.13 eV off on average (7% of the gap). That missed our marks, but beat predicting no change between like cases. Against 24 measured levels of transition metals placed likewise, HSE06 was 0.18 eV off on average (13% of the gap). That passed our check. Against 9 measured levels in insulators, which are less surely assigned, HSE06 gave a value for 7, and was 0.54 eV off on average (8% of the insulator's calculated gap), mostly too low. That missed our marks, but beat predicting no change between like cases. Against 36 measured valence offsets at insulators, HSE06 was 0.73 eV off on average (36% of their size), mostly too low. That missed our marks, but beat predicting no change between like cases. HSE06's isotropic hyperfine couplings were a median of 22% from 9 measured ones. That missed our marks, but beat predicting no change between like cases."], "members": [{"member": "6.2 Å into the Ge from interface 1, Ge(111) under GeO₂ (started beside Ge52)", "HSE06": 1.74, "HISS": 1.81, "r²SCAN": 1.61}, {"member": "2.9 Å into the Ge from interface 1, Ge(111) under GeO₂ (started beside Ge69)", "HSE06": 1.19, "HISS": 1.2, "r²SCAN": 1.17}, {"member": "1.2 Å into the amorphous GeO₂ from interface 1, Ge(111) under GeO₂ (started beside O145)", "note": "In HSE06's charge 0 and −1 the H is no atom or hydride, but still a proton on an anion, and each electron beyond charge +1 lies on the stack's own atoms beside it.", "HSE06": 0.52, "HISS": 0.55, "r²SCAN": 0.52}, {"member": "1.5 Å into the amorphous GeO₂ from interface 1, Ge(111) under GeO₂ (started beside Ge84)", "note": "In HSE06's charge 0 and −1 the H is no atom or hydride, but still a proton on an anion, and each electron beyond charge +1 lies on the stack's own atoms beside it.", "HSE06": 0.29, "HISS": 0.23, "r²SCAN": 0.36}, {"member": "2.2 Å into the amorphous GeO₂ from interface 1, Ge(111) under GeO₂ (started beside O158)", "note": "In HSE06's charge 0 and −1 the H is no atom or hydride, but still a proton on an anion, and each electron beyond charge +1 lies on the stack's own atoms beside it.", "HSE06": 0.53, "HISS": 0.67, "r²SCAN": 0.52}, {"member": "2.2 Å into the amorphous GeO₂ from interface 1, Ge(111) under GeO₂ (started beside O130)", "note": "In HSE06 these atoms have left their sites in the clean stack, by up to 1.8 Å: in charge −1, Ge108, O165 and O177. The energies and levels of such a charge include that rearrangement. In HSE06's charge 0 and −1 the H is no atom or hydride, but still a proton on an anion, and each electron beyond charge +1 lies on the stack's own atoms beside it.", "HSE06": 0.53, "HISS": 0.67, "r²SCAN": 0.52}, {"member": "5.8 Å into the amorphous GeO₂ from interface 1, Ge(111) under GeO₂ (started beside O126)", "note": "In HSE06 these atoms have left their sites in the clean stack, by up to 1.9 Å: in charge +1, O95 and O137; in charge −1, O172. The energies and levels of such a charge include that rearrangement. In HSE06's charge 0 and −1 the H is no atom or hydride, but still a proton on an anion, and each electron beyond charge +1 lies on the stack's own atoms beside it.", "HSE06": 1.14, "HISS": 1.27, "r²SCAN": 1.06}], "agreement": {"margin": 0.05, "all methods": {"on_each_member's_sign": {"agree": 7, "disagree": 0}, "on_each_pair's_order": {"agree": 17, "disagree": 1, "too_close_to_tell": 3}}, "HISS against HSE06": {"on_each_member's_sign": {"agree": 7, "disagree": 0}, "on_each_pair's_order": {"agree": 17, "disagree": 0, "too_close_to_tell": 4}, "mean_difference": 0.0657, "mean_absolute_difference_as_percent_of_the_mean_size": 9.8, "mean_absolute_difference_in_changes_between_members_as_percent_of_their_mean_size": 15.2}, "r²SCAN against HSE06": {"on_each_member's_sign": {"agree": 7, "disagree": 0}, "on_each_pair's_order": {"agree": 17, "disagree": 0, "too_close_to_tell": 4}, "mean_difference": -0.0257, "mean_absolute_difference_as_percent_of_the_mean_size": 5.4, "mean_absolute_difference_in_changes_between_members_as_percent_of_their_mean_size": 12.2}}}, {"quantity": "the level +1/−1, in eV over the valence edge of Ge", "methods_and_checks": ["Plane-wave PAW DFT, with waves that fade out about a cutoff of 510 eV and end at 561, the one k-point (¼, ¼, ¼) and 0.01 eV of Gaussian smearing. The meta-GGA r²SCAN and the screened hybrid HSE06 each relaxed all the atoms, at a fixed lattice. Each cell is a periodic stack of 200 to 350 atoms or so, and a charge's images are corrected for in a model of layered dielectrics. Each charge has the lowest form that a search found near that site with the charge kept at the defect. Where a level lies outside the stack's gap, one of its charges is only metastable, and may lie several eV over a form that gives its carrier to the bands. A layer's band edges are calculated apart, in the same functional on a k-mesh, and lined up by the potential at its inner atoms. They are the bulk material's, and lack a thin layer's confinement, though a monolayer's are those of the lone sheet. A crystal's have r²SCAN's shift from spin–orbit coupling, which nothing else has, and a glass's lie in the tails of its bands. Against 10 measured levels of dangling bonds at Si and SiC under SiO₂, HSE06 was 0.58 eV off on average (28% of the gap). That failed our check, as it did no better between like cases than predicting no change. On Si its +1/0 levels were on average 0.31 eV too low (28%), and its 0/−1 levels 0.13 eV too high (12%). On SiC those of a C adatom over a second-layer C, which may not be the measured centre, were 2.01 eV too high (62%). Against 46 measured levels of main-group defects in bulk crystals, placed in the middle of such stacks' channels, HSE06 gave a value for 43, and was 0.13 eV off on average (7% of the gap). That missed our marks, but beat predicting no change between like cases. Against 24 measured levels of transition metals placed likewise, HSE06 was 0.18 eV off on average (13% of the gap). That passed our check. Against 9 measured levels in insulators, which are less surely assigned, HSE06 gave a value for 7, and was 0.54 eV off on average (8% of the insulator's calculated gap), mostly too low. That missed our marks, but beat predicting no change between like cases. Against 36 measured valence offsets at insulators, HSE06 was 0.73 eV off on average (36% of their size), mostly too low. That missed our marks, but beat predicting no change between like cases. HSE06's isotropic hyperfine couplings were a median of 22% from 9 measured ones. That missed our marks, but beat predicting no change between like cases."], "members": [{"member": "in charge +1, 6.2 Å into the Ge from interface 1, Ge(111) under GeO₂; in charge −1, 6.0 Å into the Ge from interface 1, Ge(111) under GeO₂ (started beside Ge52)", "HSE06": 0.32, "HISS": 0.53, "TASK": 0.25, "r²SCAN": 0.16}, {"member": "in charge +1, 1.5 Å into the Ge from interface 1, Ge(111) under GeO₂; in charge −1, 2.9 Å into the Ge from interface 1, Ge(111) under GeO₂ (started beside Ge69)", "HSE06": 0.33, "HISS": 0.51, "TASK": 0.08, "r²SCAN": 0.16}, {"member": "in charge +1, 0.8 Å into the amorphous GeO₂ from interface 1, Ge(111) under GeO₂; in charge −1, 1.3 Å into the amorphous GeO₂ from interface 1, Ge(111) under GeO₂ (started beside O145)", "note": "In HSE06's charge 0 and −1 the H is no atom or hydride, but still a proton on an anion, and each electron beyond charge +1 lies on the stack's own atoms beside it.", "HSE06": 0.55, "HISS": 0.79, "TASK": 0.3, "r²SCAN": 0.31}, {"member": "in charge +1, 2.4 Å into the amorphous GeO₂ from interface 1, Ge(111) under GeO₂; in charge −1, 2.0 Å into the amorphous GeO₂ from interface 1, Ge(111) under GeO₂ (started beside O130)", "note": "In HSE06 these atoms have left their sites in the clean stack, by up to 1.8 Å: in charge −1, Ge108, O165 and O177. The energies and levels of such a charge include that rearrangement. In HSE06's charge 0 and −1 the H is no atom or hydride, but still a proton on an anion, and each electron beyond charge +1 lies on the stack's own atoms beside it.", "HSE06": 0.63, "HISS": 0.94, "TASK": 0.55, "r²SCAN": 0.36}, {"member": "in charge +1, 2.3 Å into the amorphous GeO₂ from interface 1, Ge(111) under GeO₂; in charge −1, 2.2 Å into the amorphous GeO₂ from interface 1, Ge(111) under GeO₂ (started beside O158)", "note": "In HSE06's charge 0 and −1 the H is no atom or hydride, but still a proton on an anion, and each electron beyond charge +1 lies on the stack's own atoms beside it.", "HSE06": 0.64, "HISS": 0.93, "TASK": 0.55, "r²SCAN": 0.41}, {"member": "in charge +1, 4.2 Å into the amorphous GeO₂ from interface 1, Ge(111) under GeO₂; in charge −1, 5.8 Å into the amorphous GeO₂ from interface 1, Ge(111) under GeO₂ (started beside O126)", "note": "In HSE06 these atoms have left their sites in the clean stack, by up to 1.9 Å: in charge +1, O95 and O137; in charge −1, O172. The energies and levels of such a charge include that rearrangement. In HSE06's charge 0 and −1 the H is no atom or hydride, but still a proton on an anion, and each electron beyond charge +1 lies on the stack's own atoms beside it.", "HSE06": 0.81, "HISS": 1.08, "r²SCAN": 0.52}]}, {"quantity": "the level 0/−1, in eV over the valence edge of Ge", "methods_and_checks": ["Plane-wave PAW DFT, with waves that fade out about a cutoff of 510 eV and end at 561, the one k-point (¼, ¼, ¼) and 0.01 eV of Gaussian smearing. The meta-GGA r²SCAN and the screened hybrid HSE06 each relaxed all the atoms, at a fixed lattice. Each cell is a periodic stack of 200 to 350 atoms or so, and a charge's images are corrected for in a model of layered dielectrics. Each charge has the lowest form that a search found near that site with the charge kept at the defect. Where a level lies outside the stack's gap, one of its charges is only metastable, and may lie several eV over a form that gives its carrier to the bands. A layer's band edges are calculated apart, in the same functional on a k-mesh, and lined up by the potential at its inner atoms. They are the bulk material's, and lack a thin layer's confinement, though a monolayer's are those of the lone sheet. A crystal's have r²SCAN's shift from spin–orbit coupling, which nothing else has, and a glass's lie in the tails of its bands. Against 10 measured levels of dangling bonds at Si and SiC under SiO₂, HSE06 was 0.58 eV off on average (28% of the gap). That failed our check, as it did no better between like cases than predicting no change. On Si its +1/0 levels were on average 0.31 eV too low (28%), and its 0/−1 levels 0.13 eV too high (12%). On SiC those of a C adatom over a second-layer C, which may not be the measured centre, were 2.01 eV too high (62%). Against 46 measured levels of main-group defects in bulk crystals, placed in the middle of such stacks' channels, HSE06 gave a value for 43, and was 0.13 eV off on average (7% of the gap). That missed our marks, but beat predicting no change between like cases. Against 24 measured levels of transition metals placed likewise, HSE06 was 0.18 eV off on average (13% of the gap). That passed our check. Against 9 measured levels in insulators, which are less surely assigned, HSE06 gave a value for 7, and was 0.54 eV off on average (8% of the insulator's calculated gap), mostly too low. That missed our marks, but beat predicting no change between like cases. Against 36 measured valence offsets at insulators, HSE06 was 0.73 eV off on average (36% of their size), mostly too low. That missed our marks, but beat predicting no change between like cases. HSE06's isotropic hyperfine couplings were a median of 22% from 9 measured ones. That missed our marks, but beat predicting no change between like cases."], "members": [{"member": "in charge 0, 6.2 Å into the Ge from interface 1, Ge(111) under GeO₂; in charge −1, 6.0 Å into the Ge from interface 1, Ge(111) under GeO₂ (started beside Ge52)", "note": "In HSE06 these two charges are never the lowest together.", "HSE06": 0.13, "HISS": 0.36, "TASK": 0.1, "r²SCAN": 0.04}, {"member": "in charge 0, 2.9 Å into the Ge from interface 1, Ge(111) under GeO₂; in charge −1, 2.9 Å into the Ge from interface 1, Ge(111) under GeO₂ (started beside Ge69)", "HSE06": 0.33, "HISS": 0.63, "TASK": 0.32, "r²SCAN": 0.14}, {"member": "in charge 0, 1.2 Å into the amorphous GeO₂ from interface 1, Ge(111) under GeO₂; in charge −1, 1.3 Å into the amorphous GeO₂ from interface 1, Ge(111) under GeO₂ (started beside O145)", "note": "In HSE06 these two charges are never the lowest together. In HSE06's charge 0 and −1 the H is no atom or hydride, but still a proton on an anion, and each electron beyond charge +1 lies on the stack's own atoms beside it.", "HSE06": 0.44, "HISS": 0.75, "TASK": 0.29, "r²SCAN": 0.21}, {"member": "in charge 0, 1.5 Å into the amorphous GeO₂ from interface 1, Ge(111) under GeO₂; in charge −1, 1.8 Å into the amorphous GeO₂ from interface 1, Ge(111) under GeO₂ (started beside Ge84)", "note": "In HSE06's charge 0 and −1 the H is no atom or hydride, but still a proton on an anion, and each electron beyond charge +1 lies on the stack's own atoms beside it.", "HSE06": 0.61, "HISS": 0.85, "TASK": 0.65, "r²SCAN": 0.4}, {"member": "in charge 0, 2.2 Å into the amorphous GeO₂ from interface 1, Ge(111) under GeO₂; in charge −1, 2.0 Å into the amorphous GeO₂ from interface 1, Ge(111) under GeO₂ (started beside O130)", "note": "In HSE06 these two charges are never the lowest together. In HSE06 these atoms have left their sites in the clean stack, by up to 1.8 Å: in charge −1, Ge108, O165 and O177. The energies and levels of such a charge include that rearrangement. In HSE06's charge 0 and −1 the H is no atom or hydride, but still a proton on an anion, and each electron beyond charge +1 lies on the stack's own atoms beside it.", "r²SCAN": 0.2}, {"member": "in charge 0, 2.2 Å into the amorphous GeO₂ from interface 1, Ge(111) under GeO₂; in charge −1, 2.2 Å into the amorphous GeO₂ from interface 1, Ge(111) under GeO₂ (started beside O158)", "note": "In HSE06 these two charges are never the lowest together. In HSE06's charge 0 and −1 the H is no atom or hydride, but still a proton on an anion, and each electron beyond charge +1 lies on the stack's own atoms beside it.", "HSE06": 0.5, "HISS": 0.81, "r²SCAN": 0.3}, {"member": "in charge 0, 5.8 Å into the amorphous GeO₂ from interface 1, Ge(111) under GeO₂; in charge −1, 5.8 Å into the amorphous GeO₂ from interface 1, Ge(111) under GeO₂ (started beside O126)", "note": "In HSE06 these two charges are never the lowest together. In HSE06 these atoms have left their sites in the clean stack, by up to 1.9 Å: in charge +1, O95 and O137; in charge −1, O172. The energies and levels of such a charge include that rearrangement. In HSE06's charge 0 and −1 the H is no atom or hydride, but still a proton on an anion, and each electron beyond charge +1 lies on the stack's own atoms beside it.", "HSE06": 0.38, "HISS": 0.63, "TASK": 0.26, "r²SCAN": 0.11}]}, {"quantity": "the formation energy of charge −1, in eV, with atoms exchanged with their elements and the Fermi level at the valence edge of Ge", "methods_and_checks": ["Plane-wave PAW DFT, with waves that fade out about a cutoff of 510 eV and end at 561, the one k-point (¼, ¼, ¼) and 0.01 eV of Gaussian smearing. The meta-GGA r²SCAN and the screened hybrid HSE06 each relaxed all the atoms, at a fixed lattice. Each cell is a periodic stack of 200 to 350 atoms or so, and a charge's images are corrected for in a model of layered dielectrics. Each charge has the lowest form that a search found near that site with the charge kept at the defect. Where a level lies outside the stack's gap, one of its charges is only metastable, and may lie several eV over a form that gives its carrier to the bands. A layer's band edges are calculated apart, in the same functional on a k-mesh, and lined up by the potential at its inner atoms. They are the bulk material's, and lack a thin layer's confinement, though a monolayer's are those of the lone sheet. A crystal's have r²SCAN's shift from spin–orbit coupling, which nothing else has, and a glass's lie in the tails of its bands. Against 10 measured levels of dangling bonds at Si and SiC under SiO₂, HSE06 was 0.58 eV off on average (28% of the gap). That failed our check, as it did no better between like cases than predicting no change. On Si its +1/0 levels were on average 0.31 eV too low (28%), and its 0/−1 levels 0.13 eV too high (12%). On SiC those of a C adatom over a second-layer C, which may not be the measured centre, were 2.01 eV too high (62%). Against 46 measured levels of main-group defects in bulk crystals, placed in the middle of such stacks' channels, HSE06 gave a value for 43, and was 0.13 eV off on average (7% of the gap). That missed our marks, but beat predicting no change between like cases. Against 24 measured levels of transition metals placed likewise, HSE06 was 0.18 eV off on average (13% of the gap). That passed our check. Against 9 measured levels in insulators, which are less surely assigned, HSE06 gave a value for 7, and was 0.54 eV off on average (8% of the insulator's calculated gap), mostly too low. That missed our marks, but beat predicting no change between like cases. Against 36 measured valence offsets at insulators, HSE06 was 0.73 eV off on average (36% of their size), mostly too low. That missed our marks, but beat predicting no change between like cases. HSE06's isotropic hyperfine couplings were a median of 22% from 9 measured ones. That missed our marks, but beat predicting no change between like cases."], "members": [{"member": "6.0 Å into the Ge from interface 1, Ge(111) under GeO₂ (started beside Ge52)", "HSE06": 1.86, "HISS": 2.17, "r²SCAN": 1.65}, {"member": "2.9 Å into the Ge from interface 1, Ge(111) under GeO₂ (started beside Ge69)", "HSE06": 1.52, "HISS": 1.82, "r²SCAN": 1.31}, {"member": "1.3 Å into the amorphous GeO₂ from interface 1, Ge(111) under GeO₂ (started beside O145)", "note": "In HSE06's charge 0 and −1 the H is no atom or hydride, but still a proton on an anion, and each electron beyond charge +1 lies on the stack's own atoms beside it.", "HSE06": 0.96, "HISS": 1.29}, {"member": "1.8 Å into the amorphous GeO₂ from interface 1, Ge(111) under GeO₂ (started beside Ge84)", "note": "In HSE06's charge 0 and −1 the H is no atom or hydride, but still a proton on an anion, and each electron beyond charge +1 lies on the stack's own atoms beside it.", "HSE06": 0.91, "HISS": 1.08, "r²SCAN": 0.77}, {"member": "2.0 Å into the amorphous GeO₂ from interface 1, Ge(111) under GeO₂ (started beside O130)", "note": "In HSE06 these atoms have left their sites in the clean stack, by up to 1.8 Å: in charge −1, Ge108, O165 and O177. The energies and levels of such a charge include that rearrangement. In HSE06's charge 0 and −1 the H is no atom or hydride, but still a proton on an anion, and each electron beyond charge +1 lies on the stack's own atoms beside it.", "HISS": 1.5}, {"member": "2.2 Å into the amorphous GeO₂ from interface 1, Ge(111) under GeO₂ (started beside O158)", "note": "In HSE06's charge 0 and −1 the H is no atom or hydride, but still a proton on an anion, and each electron beyond charge +1 lies on the stack's own atoms beside it.", "HSE06": 1.03, "HISS": 1.48}, {"member": "5.8 Å into the amorphous GeO₂ from interface 1, Ge(111) under GeO₂ (started beside O126)", "note": "In HSE06 these atoms have left their sites in the clean stack, by up to 1.9 Å: in charge +1, O95 and O137; in charge −1, O172. The energies and levels of such a charge include that rearrangement. In HSE06's charge 0 and −1 the H is no atom or hydride, but still a proton on an anion, and each electron beyond charge +1 lies on the stack's own atoms beside it.", "HSE06": 1.52, "HISS": 1.91, "r²SCAN": 1.17}]}]}